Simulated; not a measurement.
{"material": "amorphous SiO₂/largely crystalline HfO₂ with an oxide layer of 50% In and 50% Ti", "family": "dipole layers between amorphous silica and largely crystalline hafnia", "design": {"dopant": "In", "codopant": "Ti", "share": 50}, "added_cations_1e14_per_cm2": {"In": 3.63, "Ti": 3.63}, "method": "Learned potentials made this structure. NEP89 quenched the two films, and PET-MAD relaxed them, and then, with every mass set to 25 u, melted the middle of the stack at 5000 K, held it at 3200 K for 4.5 ps, cooled it to 1400 K in 9 ps and then to 100 K, and relaxed it. r²SCAN at 500 eV (PAW, Γ point, dipole correction) then relaxed it for up to 12 steps, towards 0.12 eV/Å. Atoms tagged 0 stayed where the potentials put them, and those tagged 2 moved as one body. The undoped stacks' and crystalline oxides' values were calculated beforehand in the DFT code, with the same PAW files. A threshold shift is the vacuum step of a blank, which is the same stack with a layer of HfO₂, less this stack's.", "check_against_measurements": "This method missed its check: for six elements, differences between mean shifts were 0.32 V off, where 0.25 was allowed and predicting no change gives 0.44. That supports a large change's direction, and not its size. The other quantities are unchecked. No measured shift was compared for In. Measured with Ti alone, in other stacks: about +0.25 V for 1 nm of its oxide (Maeng et al., Applied Physics Letters 96, 082905, 2010).", "limits": "There is no silicon channel, gate metal or fixed charge, and the layer was put at the interface by hand. The potentials have no explicit long-range electrostatics. PET-MAD's energies favour large dipoles more than r²SCAN's do, so it probably exaggerates differences between layers. The slab's free faces can set its gap. The melt's height is fixed by an assumed volume for each oxide, which the added thickness mostly repeats.", "note": "This is one small glass. Its step scatters from glass to glass by 0.6 to 1.2 V, depending on the layer, so only the mean of many is a prediction. A state's shares are as the DFT code divides it among the atoms, and another division would give other shares.", "zero_of_the_shifts": "The blank only adds HfO₂ to HfO₂, which should shift nothing, yet its vacuum step lies 0.26 ± 0.05 V from that of the stack with no layer, for an unknown cause. So the zero of these shifts is unsure by about that much, and those from the blank were mostly more negative than the measured ones. This layer's mean shift is negative from the blank and positive from the stack with no layer, so the calculation doesn't show which way it moves a threshold.", "threshold_shift_of_all_cells_V": {"mean": -0.048, "standard_error": 0.059, "cells": 126, "mean_from_the_stack_with_no_layer": 0.223}, "r2SCAN": {"vacuum_step_hafnia_less_silica_eV": -1.679, "slab_gap_eV": 2.945, "highest_filled_state_shares": {"Si": 0.0, "O": 0.94, "Hf": 0.05, "Ti": 0.0, "In": 0.01}, "lowest_empty_state_shares": {"Si": 0.04, "O": 0.48, "Hf": 0.04, "Ti": 0.07, "In": 0.38}, "threshold_shift_V": -0.723, "largest_force_left_eV_per_angstrom": 0.118, "dopants": {"In": {"effective_coordination_number": 5.01, "oxygen_bond_angstrom": 2.134, "share_of_its_oxygens_on_Si": 0.43, "share_of_its_oxygens_on_Hf": 0.71}, "Ti": {"effective_coordination_number": 4.23, "oxygen_bond_angstrom": 1.853, "share_of_its_oxygens_on_Si": 0.31, "share_of_its_oxygens_on_Hf": 0.5}}, "Si_O_Si_bridges": 39, "oxygens_on_one_Si": 18, "O_O_bonds": 0}, "structure_from_the_learned_potentials": {"cell_angstrom": [10.5, 10.5, 29.0], "elements": "Si O O O O O Si Si Si O O Si O O O O Si O Si O O Si Si O O O Si O O Si O O Si Si O Si O Si O O Si Si Si O O O O O Si O O O O O O O O O Si O O O Si O Si O Si O O O Si O Hf Hf Hf O O O O O O O O O O O O Hf Hf Hf O O Hf Hf Hf O Hf Hf O Hf Hf O O O O O Hf O O O Hf Hf O Hf O O O Hf O Hf O O O O O O O O Hf O O O O O O Hf Hf Hf O Hf O O O O Ti Ti O In O O In Ti O O Ti O O In O O O O In O O O", "tags": "1110001011101001010110000001010001111000110010010101001010110110100101012222112221122111111211222121212111221111211122122111122222122121222111221111111111111111111111", "positions_angstrom": [[10.175, 3.114, 13.33], [9.066, 5.616, 9.965], [4.386, 9.792, 10.006], [1.648, 9.165, 5.716], [3.771, 7.743, 5.338], [7.476, 1.032, 5.979], [2.597, 1.361, 16.915], [8.667, 5.42, 8.392], [4.126, 7.104, 11.666], [0.043, 9.95, 12.696], [5.208, 3.293, 11.395], [5.131, 8.196, 6.125], [10.212, 8.157, 10.664], [7.151, 5.95, 8.272], [3.136, 3.356, 7.281], [8.682, 6.82, 12.26], [9.757, 3.975, 6.369], [9.468, 4.446, 13.925], [4.71, 3.02, 7.253], [3.463, 1.592, 10.522], [1.679, 4.226, 9.551], [0.182, 9.459, 6.332], [2.316, 7.725, 6.034], [6.136, 0.165, 8.001], [9.752, 8.157, 5.994], [8.655, 4.036, 7.558], [6.038, 0.501, 6.441], [1.9, 9.708, 10.68], [9.465, 2.635, 5.564], [1.302, 4.38, 11.131], [4.958, 1.707, 6.315], [1.26, 6.576, 5.615], [10.224, 6.617, 6.179], [3.269, 0.019, 10.949], [6.391, 6.669, 17.317], [4.992, 2.173, 10.274], [7.927, 7.647, 15.398], [5.891, 5.716, 7.283], [1.317, 1.88, 8.582], [0.708, 3.971, 7.086], [5.944, 10.163, 9.538], [4.267, 4.184, 12.342], [0.189, 0.71, 8.741], [9.818, 6.382, 7.751], [6.396, 5.382, 15.137], [0.458, 9.828, 7.908], [9.933, 0.17, 5.616], [6.125, 1.035, 10.437], [9.016, 1.282, 6.332], [0.286, 3.309, 11.803], [6.062, 6.858, 6.109], [10.221, 0.329, 10.23], [9.345, 1.273, 7.953], [4.539, 5.926, 8.174], [3.66, 7.247, 10.108], [2.402, 7.455, 7.644], [0.934, 2.654, 14.324], [9.585, 5.311, 5.441], [0.324, 9.61, 11.14], [4.813, 5.685, 12.075], [4.741, 8.423, 7.696], [7.484, 0.399, 15.164], [6.475, 6.929, 15.696], [5.104, 2.772, 8.797], [9.781, 6.612, 11.072], [5.697, 9.625, 5.618], [1.774, 3.389, 8.152], [0.677, 5.852, 11.453], [5.662, 4.224, 6.683], [4.532, 0.399, 14.706], [3.788, 7.325, 8.451], [6.946, 8.977, 9.873], [4.527, 4.556, 23.222], [8.027, 9.809, 23.241], [6.276, 1.892, 22.126], [8.027, 0.777, 21.848], [8.256, 8.428, 18.254], [5.827, 2.584, 16.021], [6.278, 8.514, 23.61], [4.528, 3.303, 21.638], [8.03, 8.558, 21.655], [0.341, 7.584, 14.724], [3.363, 0.071, 12.596], [6.274, 5.704, 23.655], [6.273, 0.458, 23.662], [1.026, 4.413, 18.333], [4.118, 7.902, 18.244], [4.176, 9.006, 13.915], [8.118, 9.666, 16.707], [4.937, 6.212, 18.712], [6.294, 2.246, 19.764], [4.527, 0.776, 21.84], [0.647, 3.539, 16.573], [1.729, 4.825, 20.02], [4.526, 9.81, 23.237], [1.026, 0.777, 21.841], [1.026, 4.558, 23.228], [1.046, 0.895, 19.594], [4.529, 8.556, 21.654], [4.579, 9.726, 18.7], [8.025, 4.556, 23.226], [6.014, 9.907, 19.906], [2.776, 0.46, 23.658], [8.201, 0.626, 18.104], [2.289, 6.814, 19.966], [7.924, 4.501, 19.046], [2.778, 7.146, 22.135], [9.773, 3.264, 23.601], [10.218, 9.872, 19.747], [0.856, 8.466, 17.39], [9.476, 6.13, 15.07], [0.966, 8.273, 19.387], [9.78, 8.516, 23.611], [8.248, 6.386, 18.667], [3.646, 4.72, 19.658], [3.944, 1.158, 17.854], [8.027, 6.032, 21.842], [9.776, 1.895, 22.13], [2.124, 0.291, 15.8], [9.778, 7.147, 22.136], [2.778, 5.705, 23.656], [2.398, 9.864, 19.386], [3.734, 5.529, 15.714], [0.839, 5.22, 15.544], [2.684, 2.176, 20.032], [2.778, 3.265, 23.593], [1.022, 3.304, 21.644], [9.778, 0.46, 23.662], [2.777, 1.893, 22.124], [8.026, 3.304, 21.641], [5.047, 4.261, 17.747], [9.776, 5.705, 23.656], [1.028, 6.029, 21.842], [9.897, 6.968, 19.917], [1.027, 8.555, 21.654], [8.333, 2.629, 18.786], [1.027, 9.811, 23.237], [6.277, 7.147, 22.134], [6.275, 3.262, 23.595], [4.534, 2.91, 19.244], [9.812, 9.961, 15.505], [2.712, 8.484, 15.14], [4.528, 6.029, 21.837], [2.777, 8.517, 23.608], [5.88, 0.847, 15.835], [5.01, 4.292, 15.757], [9.85, 2.036, 20.002], [8.051, 9.803, 19.839], [3.006, 7.419, 12.822], [9.37, 2.979, 17.112], [2.89, 1.779, 14.102], [9.055, 0.124, 13.714], [6.371, 6.735, 19.923], [9.131, 1.881, 13.298], [0.986, 9.082, 15.748], [7.789, 9.859, 12.83], [9.168, 5.912, 16.976], [7.311, 8.258, 11.722], [5.952, 9.954, 17.104], [5.404, 7.917, 15.0], [2.789, 2.778, 16.147], [2.691, 4.235, 11.958], [2.254, 6.47, 14.668], [4.26, 3.519, 13.839], [5.226, 8.227, 12.168], [1.218, 1.636, 17.75]]}, "structure_after_r2SCAN": {"cell_angstrom": [10.5, 10.5, 29.0], "elements": "Si O O O O O Si Si Si O O Si O O O O Si O Si O O Si Si O O O Si O O Si O O Si Si O Si O Si O O Si Si Si O O O O O Si O O O O O O O O O Si O O O Si O Si O Si O O O Si O Hf Hf Hf O O O O O O O O O O O O Hf Hf Hf O O Hf Hf Hf O Hf Hf O Hf Hf O O O O O Hf O O O Hf Hf O Hf O O O Hf O Hf O O O O O O O O Hf O O O O O O Hf Hf Hf O Hf O O O O Ti Ti O In O O In Ti O O Ti O O In O O O O In O O O", "tags": "1110001011101001010110000001010001111000110010010101001010110110100101012222112221122111111211222121212111221111211122122111122222122121222111221111111111111111111111", "positions_angstrom": [[10.43, 3.094, 13.12], [9.11, 5.624, 9.964], [4.478, 9.798, 9.962], [1.648, 9.165, 5.716], [3.771, 7.743, 5.338], [7.476, 1.032, 5.979], [3.002, 1.412, 16.591], [8.667, 5.42, 8.392], [4.332, 7.151, 11.57], [0.349, 9.89, 12.614], [5.431, 3.321, 11.294], [5.131, 8.196, 6.125], [10.303, 8.139, 10.583], [7.151, 5.95, 8.272], [3.136, 3.356, 7.281], [8.906, 6.81, 12.286], [9.757, 3.975, 6.369], [9.715, 4.418, 13.687], [4.71, 3.02, 7.253], [3.584, 1.616, 10.566], [1.829, 4.316, 9.467], [0.182, 9.459, 6.332], [2.316, 7.725, 6.034], [6.136, 0.165, 8.001], [9.752, 8.157, 5.994], [8.655, 4.036, 7.558], [6.038, 0.501, 6.441], [1.988, 9.741, 10.482], [9.465, 2.635, 5.564], [1.531, 4.445, 11.047], [4.958, 1.707, 6.315], [1.26, 6.576, 5.615], [10.224, 6.617, 6.179], [3.346, 0.019, 10.866], [6.806, 6.703, 17.035], [5.121, 2.153, 10.256], [8.269, 7.733, 15.101], [5.891, 5.716, 7.283], [1.317, 1.88, 8.582], [0.708, 3.971, 7.086], [6.039, 10.138, 9.521], [4.527, 4.277, 12.198], [0.189, 0.71, 8.741], [9.818, 6.382, 7.751], [6.748, 5.463, 14.819], [0.458, 9.828, 7.908], [9.933, 0.17, 5.616], [6.24, 1.006, 10.423], [9.016, 1.282, 6.332], [0.579, 3.285, 11.618], [6.062, 6.858, 6.109], [10.242, 0.305, 10.226], [9.345, 1.273, 7.953], [4.539, 5.926, 8.174], [3.7, 7.288, 10.086], [2.402, 7.455, 7.644], [1.189, 2.627, 14.104], [9.585, 5.311, 5.441], [0.456, 9.582, 11.042], [5.1, 5.758, 11.901], [4.741, 8.423, 7.696], [7.849, 0.456, 14.88], [6.837, 6.99, 15.426], [5.104, 2.772, 8.797], [9.925, 6.592, 11.022], [5.697, 9.625, 5.618], [1.774, 3.389, 8.152], [0.834, 5.873, 11.387], [5.662, 4.224, 6.683], [4.943, 0.496, 14.349], [3.788, 7.325, 8.451], [7.045, 8.934, 9.784], [5.038, 4.605, 22.869], [8.538, 9.858, 22.887], [6.787, 1.941, 21.772], [8.538, 0.826, 21.495], [8.702, 8.46, 17.955], [6.235, 2.658, 15.725], [6.789, 8.563, 23.256], [5.038, 3.352, 21.284], [8.541, 8.607, 21.302], [0.678, 7.638, 14.465], [3.403, 0.004, 12.506], [6.785, 5.752, 23.302], [6.784, 0.506, 23.308], [1.477, 4.483, 17.961], [4.612, 7.971, 17.956], [4.452, 9.063, 13.777], [8.479, 9.698, 16.429], [5.374, 6.265, 18.442], [6.76, 2.29, 19.442], [5.038, 0.825, 21.487], [1.017, 3.563, 16.228], [2.143, 4.942, 19.646], [5.037, 9.859, 22.884], [1.537, 0.826, 21.488], [1.537, 4.606, 22.874], [1.518, 0.936, 19.264], [5.04, 8.605, 21.3], [5.027, 9.794, 18.395], [8.536, 4.605, 22.872], [6.493, 9.963, 19.564], [3.287, 0.509, 23.305], [8.627, 0.681, 17.787], [2.8, 6.895, 19.602], [8.345, 4.544, 18.7], [3.289, 7.195, 21.781], [10.284, 3.313, 23.248], [10.691, 9.904, 19.434], [1.196, 8.515, 17.065], [9.776, 6.189, 14.689], [1.438, 8.329, 19.032], [10.29, 8.565, 23.258], [8.714, 6.414, 18.346], [4.054, 4.743, 19.351], [4.377, 1.22, 17.487], [8.538, 6.08, 21.489], [10.287, 1.944, 21.776], [2.516, 0.361, 15.454], [10.289, 7.196, 21.782], [3.289, 5.754, 23.302], [2.851, 9.899, 19.009], [4.123, 5.608, 15.612], [1.149, 5.226, 15.155], [3.194, 2.142, 19.691], [3.289, 3.314, 23.24], [1.533, 3.353, 21.29], [10.288, 0.508, 23.309], [3.288, 1.942, 21.77], [8.537, 3.353, 21.287], [5.509, 4.305, 17.473], [10.287, 5.754, 23.302], [1.539, 6.078, 21.488], [10.426, 6.946, 19.559], [1.538, 8.604, 21.3], [8.771, 2.669, 18.495], [1.537, 9.86, 22.883], [6.788, 7.196, 21.78], [6.786, 3.311, 23.241], [4.99, 2.955, 18.934], [10.143, 10.04, 15.258], [3.077, 8.485, 15.048], [5.039, 6.078, 21.484], [3.288, 8.566, 23.254], [6.249, 0.926, 15.526], [5.395, 4.362, 15.506], [10.338, 2.086, 19.662], [8.529, 9.863, 19.516], [3.243, 7.44, 12.733], [9.771, 3.007, 16.811], [3.184, 1.822, 13.822], [9.322, 0.152, 13.489], [6.851, 6.779, 19.607], [9.385, 1.88, 12.998], [1.303, 9.131, 15.422], [8.095, 9.887, 12.544], [9.533, 5.965, 16.6], [7.517, 8.223, 11.617], [6.352, 10.018, 16.787], [5.748, 7.982, 14.776], [3.16, 2.841, 15.841], [2.942, 4.371, 11.835], [2.616, 6.488, 14.544], [4.527, 3.626, 13.686], [5.433, 8.285, 12.028], [1.627, 1.666, 17.429]]}, "run_times": ["melt and quench of 2 cells with the learned potential PET-MAD, 64 runs (166 atoms): 2,006 to 6,057 s each on 4 vCPUs (AMD EPYC, Intel Xeon).", "r²SCAN relaxation, 127 runs (166 atoms): 87 to 971 s each on 16 vCPUs (AMD EPYC, Intel Xeon).", "HSE06 single point, 4 runs (166 atoms): 554 to 1,938 s each on 16 vCPUs (AMD EPYC, Intel Xeon)."]}